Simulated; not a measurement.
{"formula": "NbCoRuGa", "space_group": "F-43m", "property": "magnetic ground state among collinear orders", "method": {"name": "r²SCAN", "program": "dft", "known_error": "On metals of V to Ni other than oxides and halides in our tests, it told rightly whether a magnet has a net moment or is an antiferromagnet in 82 of 96, made strong magnets' net moments 14% too large on average, and gave moments to 13 of 22 that have no magnetic order. Its competing phases and elements may have used any of our builds. Put on one zero, their energies agreed within 0.13 meV per atom in nine of ten, but about one magnetic run in fifty ended in another state."}, "notes": ["The moments are spins alone, and a site's is that within a sphere whose radius is about 0.4 of its atom's shortest bond.", "r²SCAN puts the magnetic metals Cr, Fe and Co too low in energy beside many of their compounds, so one that has been made can seem unstable, most of all where that element is among its competing phases.", "Plain r²SCAN's moments in the antiferromagnetic metals that we tested were about right where the measured ones are large, but 1 to 2 μB too high where those are about 2 μB or less. Plain r²SCAN also gives moments, small or large, to many metals that have no magnetic order."], "caution": "Some of these results are doubtful; see the notes after them.", "values": {"magnetic_order": "antiferromagnetic", "kind_of_order_is_decided_in_this_method": true, "net_moment_μB_per_formula_unit": 0.0, "site_moments_μB": {"Co": [1.46, -1.46], "Ru": [0.17, -0.17]}, "list_of_orders": [{"order": "the ground state's order (spins opposed in 2/3 of the Co–Co pairs at 4.29 Å and none at 6.07 Å)", "energy_meV_per_magnetic_atom": -55}, {"order": "spins opposed in 2/3 of the Co–Co pairs at 4.29 Å and 1/3 at 6.07 Å", "energy_meV_per_magnetic_atom": -0.4}, {"order": "parallel spins", "energy_meV_per_magnetic_atom": 0}, {"order": "spins opposed in half of the Co–Co pairs at 4.29 Å and all at 6.07 Å", "energy_meV_per_magnetic_atom": 155}]}, "structure": {"cell": {"a": 6.075}, "sites": [["Nb", "4a", 0, 0, 0], ["Co", "4c", 0.25, 0.25, 0.25], ["Ru", "4d", 0.75, 0.75, 0.75], ["Ga", "4b", 0.5, 0.5, 0.5]], "relaxed_in": "r²SCAN", "starting_structure": "a calculated one from the Open Quantum Materials Database"}, "ground_state": {"method": "r²SCAN", "program": "dft", "energy_above_hull_meV_per_atom": 67}, "notes_on_the_results": {"notes": ["By their coarse meshes of k-points, the list's energies can be several meV off.", "Spins are opposed in 2/3 of the Co–Co pairs at 4.30 Å and in none at 6.08 Å. The spins form alternating (100) layers, 3.0 Å apart.", "This is the lowest state found from five collinear starts. The list's distances and energies, per Co, are from rougher runs with fewer k-points, on the structure relaxed from parallel spins. With the two compared states relaxed and with the full k-points, this state lies 56 meV per Co below parallel spins. The list leaves out the state without moments, which lies at +336."]}}